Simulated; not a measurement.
{"formula": "CH3CoNa3O7P2", "space_group": "P2_1/m", "property": "altermagnetism and spin splitting", "method": {"name": "r²SCAN+rVV10", "program": "dft", "known_error": "Its classing of a given order agreed with a second analysis for all 137 antiferromagnets in our tests, and r²SCAN overstated the largest splitting by 40% in the one metal that we set against photoemission (Yang et al., arXiv:2405.12575)."}, "notes": ["These values belong to the calculated collinear order, which may well not be the real one, and another order would have others.", "A mean splitting is over a k-mesh with points where symmetry allows no splitting, which in our tests made it typically 5% too low, and can hide most of a small one.", "The remaining notes are on the crystal's structure and ground state.", "Without a U, the gap in r²SCAN+rVV10 of a compound with moments on an open d shell can be several times too narrow.", "r²SCAN+rVV10 can choose the wrong magnetic order, or give one to a crystal that really has none."], "caution": "Some of these results are doubtful; see the notes after them.", "structure": {"cell": {"a": 7.588, "b": 7.291, "c": 7.862, "beta": 117.97}, "sites": [["Na", "2e", 0.382, 0.25, 0.2731], ["Na", "4f", 0.2005, 0.002, 0.4731], ["Co", "2a", 0, 0, 0], ["H", "2e", 0.121, 0.25, 0.8796], ["H", "4f", 0.4738, 0.13, 0.9545], ["C", "2e", 0.5645, 0.25, 0.9637], ["P", "2e", 0.6032, 0.25, 0.7536], ["P", "2e", 0.7851, 0.25, 0.1979], ["O", "2e", 0.1035, 0.25, -0.0066], ["O", "2e", 0.3977, 0.25, 0.5763], ["O", "2e", 0.7068, 0.25, 0.3456], ["O", "4f", 0.095, 0.5748, 0.7827], ["O", "4f", 0.2826, 0.5733, 0.2381]], "relaxed_in": "r²SCAN+rVV10", "starting_structure": "a measured one from the Crystallography Open Database"}, "values": {"is_altermagnet": true, "largest_spin_moment_within_a_sphere_μB": 2.53, "wave_type": "d", "mean_splitting_in_the_top_1_eV_of_filled_states_eV": 0.002, "mean_splitting_in_the_bottom_1_eV_of_empty_states_eV": 0.0, "largest_splitting_in_those_filled_states_eV": 0.012, "is_clearly_below_other_sorts_of_order": false, "best_other_order_less_best_altermagnet_meV_per_magnetic_atom": 0.0}, "ground_state": {"method": "r²SCAN+rVV10", "program": "dft", "energy_above_hull_meV_per_atom": 74, "magnetic_order": "antiferromagnetic"}, "notes_on_the_results": {"notes": ["In the calculated order, spins are opposed in all of the Co–Co pairs at 3.65 Å. The real crystal's pattern can be another.", "It is an altermagnet, of d-wave type. No translation or inversion takes one spin's atoms to the other's, but a twofold screw rotation does. So the two spins' bands are split, with a sign that changes across two surfaces through Γ. Of the orders that were searched, the best that isn't an altermagnet lies within 0.5 meV per Co of it, which is too close to rank. That compares the best order of each sort on the structure and k-points of the search's rougher runs, and so leaves out what each gains by relaxing. The two oppose about the same shares of the near pairs of spins, so a list of orders by those shares may show them as one. An order that alternates from cell to cell is no altermagnet. For each of the 7 distinct ways to double the cell, the one that is most like this order was also run, with no atom moved from this order's own relaxed structure. The lowest of those, which alternates across the (001) planes, lies within 0.5 meV per Co of it, which is too close to rank. The energy that is given for the best other order counts the lowest of the doubled cells too.", "The splittings leave out spin–orbit coupling, and are between each band and the same band of the other spin at its k-point. The largest splitting found in the top 1 eV of the filled states is 0.012 eV, between −0.80 and −0.79 eV from the valence top, at a point near k = (0.25, 0.33, −0.08). Bands are paired in order of energy, which understates a splitting where they cross. Here k is in the reciprocal axes of the conventional cell."]}, "run_times": {"this_property": ["r²SCAN+rVV10 single point, 8 runs (spin-polarised): from 32 s (34 atoms, 64 k-points) to 75 s (68 atoms, 32 k-points) on 16 vCPUs (AMD EPYC), summing to 6.8 min."]}}